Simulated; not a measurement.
{"formula": "Tl3Ce2YSe6", "space_group": "C2/m", "property": "refractive index and optical absorption", "method": {"name": "r²SCAN+rVV10 by independent particles, moved to HSE06's gap, without excitons, local fields, phonons or spin–orbit coupling", "program": "dft", "known_error": "We have no test on magnets, and in our tests on 54 other crystals with direct gaps over 1.2 eV, it missed the refractive index measured below the gap by 3% on average."}, "notes": ["Spin–orbit coupling, which is left out, splits a partly filled f shell, and may change the gap and this spectrum markedly.", "The onsets share the error of HSE06's gap. We have no test on such magnets, and in our tests on 44 magnetic insulators of 3d metals HSE06 missed the measured gap by 0.7 eV on average.", "Coordinates of k are in the reciprocal axes of the conventional cell.", "The remaining notes are on the crystal's structure and ground state.", "r²SCAN leaves the 4f electron of trivalent Ce at the Fermi level, which can make an insulator a metal. A partly filled 4f shell has several states in r²SCAN, and a calculation can end in one that is up to 0.1 eV per atom above the lowest.", "r²SCAN+rVV10 can choose the wrong magnetic order, or give one to a crystal that really has none."], "caution": "Some of these results are doubtful; see the notes after them.", "values": {"refractive_index_at_long_wavelengths": 2.49, "electronic_permittivity": 6.22, "refractive_index_at_589_nm": 2.63, "refractive_index_at_589_nm_by_polarisation": {"along a": 2.63, "along b": 2.63, "perpendicular to the ab plane": 2.65}, "birefringence_at_long_wavelengths": 0.03, "birefringence_at_589_nm": 0.025, "abbe_number": null, "onset_of_direct_absorption_at_1_per_μm_eV": 2.42, "onset_above_band_gap_eV": 0.49, "onset_of_direct_absorption_at_10_per_μm_eV": 4.34, "direct_absorption_at_589_nm_per_μm": 0, "efficiency_of_an_ideal_solar_cell_0.5_μm_thick_by_direct_absorption_percent": 6.9}, "structure": {"cell": {"a": 7.399, "b": 12.809, "c": 8.031, "beta": 107.88}, "sites": [["Tl", "2a", 0, 0, 0], ["Tl", "4g", 0, 0.3317, 0], ["Ce", "4h", 0, 0.1665, 0.5], ["Y", "2d", 0, 0.5, 0.5], ["Se", "4i", 0.2471, 0, 0.7125], ["Se", "8j", 0.2318, 0.3381, 0.7097]], "relaxed_in": "r²SCAN+rVV10", "starting_structure": "a calculated one from the Alexandria database"}, "ground_state": {"method": "r²SCAN+rVV10", "program": "dft", "energy_above_hull_meV_per_atom": 3, "magnetic_order": "ferromagnetic", "kind_of_order_is_decided_in_this_method": false}, "notes_on_the_results": {"notes": ["Every transition is moved up by 1.44 eV, which makes the least direct gap 2.35 eV, as in HSE06. The band gap in HSE06 is 1.93 eV, and without a phonon or the flip of a spin nothing is absorbed between the two.", "The transition across r²SCAN+rVV10's least direct gap, at a point near k = (0.17, 0, −0.3), is forbidden or nearly so: its Kane energy 2|p|²/m is under 0.01 eV. The first transition at that point whose mean Kane energy is 1 eV or more lies 2.53 eV higher.", "Some polarisation reaches 1 per μm at 2.41 eV, and each has done so by 3.03 eV. But they don't all reach it at once until 3.49 eV.", "Up to 9 eV, the mean ε₂, smoothed by 0.1 eV, has peaks of 0.24 at 2.6 eV and 15 at 6.3 eV.", "The mean index rises by 0.1025 from 656 to 486 nm, for an Abbe number of 16.0, which doesn't count, since the crystal absorbs at or near those wavelengths.", "Sunlight (AM1.5G) offers 16.3 mA/cm² above the band gap of 1.93 eV, of which a film 500 nm thick on a mirror, with no reflection at its front, absorbs 4.7 by direct transitions. With only the radiative loss of a perfect absorber with that gap, a film's efficiency would be 6.9%. That is as uncertain as the absorption near the edge.", "The shift exceeds the gap that it corrects, so the strength of the absorption near the edge is uncertain. Where that absorption is strong, the index is uncertain too, even at long wavelengths. In a magnet one shift for all transitions is crude, and those within an ion's own shell, which colour many such crystals, are missing. With Tl, spin–orbit coupling could lower the edge by anything from almost nothing to about 1.2 eV, and no value from this spectrum is corrected for that. If p, d or f levels of Tl form a band edge, spin–orbit coupling mixes them, which can brighten a weak or forbidden transition, though not one that parity forbids, and can shrink the spread between polarisations. r²SCAN+rVV10 misplaces the f levels of Ce, so the transitions from or to them are unreliable.", "The remaining notes are on the crystal's structure and ground state.", "The magnetic order is undecided, since the lowest states are too close to rank with confidence.", "The magnetic order is in doubt, since the runs that ranked the orders may have filled the orbitals differently.", "Beside the open 4f shell of trivalent Ce, the gap in r²SCAN+rVV10 usually opens at the 4f levels, and one of this size was typically a third of HSE06's in our tests."]}, "run_times": {"this_property": ["HSE06 single point with band energies (12 atoms, 3×3×3 k-mesh, bands at 7 k-points, spin-polarised): 27 min on 16 vCPUs (Intel Xeon).", "r²SCAN+rVV10 single point with independent-particle optics, 2 runs (12 atoms, 5×5×5 k-mesh, spin-polarised): 56 s (1 k-point for the optics, 49 empty bands) and 26 min (93 empty bands, k·p interpolation between the k-points) on 16 vCPUs.", "Together these used 14 vCPU-hours."]}}